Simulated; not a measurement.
{"formula": "Zn3TeSe2", "space_group": "Cc", "property": "band gap", "method": {"name": "HSE06, without phonons or spin–orbit coupling, but for the values that name the coupling", "program": "dft", "known_error": "In our tests on 150 semiconductors to which it gave 1 to 4 eV, HSE06 missed the measured gap by 0.3 eV on average, and was up to about 1 eV too narrow in ionic ones."}, "notes": ["The change that spin–orbit coupling makes to the gap is from HSE06 made self-consistent with it.", "In our tests on 16 gaps under 4 eV, HSE06 with the coupling was 0.2 eV narrower than measured on average, and it can be 1 eV narrower in an ionic crystal."], "structure": {"cell": {"a": 7.088, "b": 12.277, "c": 7.085, "beta": 109.43}, "sites": [["Zn", "4a", 0, 0.0824, 0], ["Zn", "4a", 0.0215, 0.2409, 0.5014], ["Zn", "4a", 0.0265, 0.4068, 0.0201], ["Te", "4a", 0.391, 0.0855, 0.1314], ["Se", "4a", 0.39, 0.254, 0.6324], ["Se", "4a", 0.3912, 0.4172, 0.1319]], "relaxed_in": "r²SCAN+rVV10", "starting_structure": "a calculated one from the Alexandria database"}, "values": {"band_gap_eV": 2.28, "gap_type": "direct", "valence_top_at": "Γ", "conduction_bottom_at": "Γ", "least_direct_gap_eV": 2.28, "band_gap_with_spin_orbit_eV": 2.09, "least_direct_gap_with_spin_orbit_eV": 2.09}, "ground_state": {"method": "r²SCAN+rVV10", "program": "dft", "energy_above_hull_meV_per_atom": 14, "band_gap_eV": 1.73, "band_gap_with_spin_orbit_eV": 1.57, "magnetic_order": "none"}, "run_times": {"this_property": ["HSE06 single point, 2 runs (12 atoms): 56 s (18 k-points) and 2.1 min (36 k-points) on 16 vCPUs.", "HSE06+SOC single point (12 atoms, 18 k-points): 15 min on 16 vCPUs (Intel Xeon).", "Together these used 4.8 vCPU-hours."]}}